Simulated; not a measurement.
{"formula": "GeTe", "space_group": "R3m", "property": "point defect", "of": {"defect": "B on Te's site"}, "method": {"name": "DD-RSH-CAM supercell at one k-point, with the atoms relaxed from where r²SCAN+rVV10 left them after a search in PBEsol, and corrected for its size, with r²SCAN+rVV10's changes of energy in a larger supercell of 100 atoms", "program": "VASP 6.6.1, with our DFT code for the band gap and the permittivities, and pydefect 0.10.1 for the correction", "known_error": "This sort of defect wasn't checked systematically, but donors' levels deeper than 0.1 eV were 0.4 eV from measured ones on average, and anion vacancies' 0.2 eV; those tests had no larger supercell and no relaxation in the hybrid. This method failed a later check on impurities in Ge, which was that check's only host with a gap under 1 eV. It missed 3 of 7 measured levels, and we allowed at most a fifth. With each missed one put at a band edge, it was off by 30% of the gap on average, and a guess of mid-gap by 38%. That leaves out 23 more, which it hadn't settled or hadn't been run for."}, "notes": ["Charges from +1 to −3 were calculated, in a supercell of 50 atoms whose images lie 10.8 Å apart. There, at one mean-value k-point, away from Γ, VASP relaxed 31 defect structures with PBEsol, and then, with r²SCAN+rVV10, the best at each charge that the defect held. A relaxation stops, often at its first step in the second functional, once it is predicted to gain under 4 meV more in the first or 8 meV in the second, and that gain is counted. One that runs out of steps may have up to 50 meV left. The size correction (after Kumagai and Oba) uses a static permittivity of 39 to 104 by axis.", "Only the nearest neighbours are listed, so longer bonds may be left out.", "A shallow level's depth isn't the hybrid's own, since the model takes its mass and permittivity from the study in r²SCAN.", "The remaining notes are on the crystal's structure and ground state.", "A real form can lie above another if it is made at high pressure or temperature. DFT can also misrank two forms, as r²SCAN puts rutile above anatase, and hcp Co above bcc.", "Without spin–orbit coupling, a narrow gap in r²SCAN+rVV10 of a compound of Sb, Te, Hg or Tl can be too wide as well as too narrow."], "caution": "The crystal's structure or ground state is in some doubt; see the notes after the results.", "values": {"host_band_gap_eV": 0.56, "stable_charges": [0, -1, -2, -3], "transition_levels": [{"charges": "0/-1", "above_valence_band_eV": 0.0, "below_conduction_band_eV": 0.56, "kind": "shallow acceptor"}, {"charges": "-1/-2", "above_valence_band_eV": 0.0, "below_conduction_band_eV": 0.56, "kind": "shallow acceptor"}, {"charges": "-2/-3", "above_valence_band_eV": 0.0, "below_conduction_band_eV": 0.56, "kind": "shallow acceptor"}]}, "structure": {"cell": {"a": 4.172, "c": 10.81}, "sites": [["Ge", "3a", 0, 0, 0], ["Te", "3a", 0, 0, 0.4677]], "relaxed_in": "r²SCAN+rVV10", "starting_structure": "a calculated one from the Materials Project"}, "ground_state": {"method": "r²SCAN+rVV10", "program": "our DFT code", "energy_above_hull_meV_per_atom": 24, "magnetic_order": "none"}, "notes_on_the_results": {"notes": ["VASP then relaxed the perfect cell and six of the defect's structures in DD-RSH-CAM, on the same lattice but without dispersion forces. The perfect cell's atoms moved by up to 0.01 Å, which gained 0.01 eV, and the defect's structures were given the same moves beforehand. The valence-band top is the perfect cell's highest level, moved by r²SCAN's step from its k-point to the true top, and the gap of 0.6 eV is DD-RSH-CAM's by our DFT code. These values leave out spin–orbit coupling, which narrows the ground state's gap by 0.08 eV. DD-RSH-CAM's share of exact exchange falls from 100% at short range to 3% at long range, which is the inverse of the crystal's electronic permittivity, and is half way between at 0.4 Å.", "With r²SCAN+rVV10, VASP also relaxed the states that are stable or nearly so in a larger supercell, of 100 atoms whose images lie 14.0 Å apart, and corrected them likewise. That changed their energies by −0.09 eV at −3. DD-RSH-CAM wasn't run in that cell, and its energies at those charges are given the same changes.", "As the Fermi level rises through the gap, the defect's charge goes from 0 to −1, then −2, then −3. (0/−1) is shallow: no deeper state of its hole was found, and a hydrogen-like model with a calculated band mass of 0.18 free-electron masses binds it by under 0.01 eV. (−1/−2) is shallow: no deeper state of its hole was found, and a hydrogen-like model with a calculated band mass of 0.18 free-electron masses binds it by under 0.01 eV. (−2/−3) is shallow: no deeper state of its hole was found, and a hydrogen-like model with a calculated band mass of 0.18 free-electron masses binds it by under 0.01 eV. No positive state was found to be stable in the gap (though the crossing (+1/−3) lies only 0.20 eV inside the valence band).", "Counting from the valence-band top, the study from r²SCAN+rVV10's energies, in HSE06's gap of 0.7 eV, has (0/−1) shallow, under 0.01 eV from the valence-band top by a hydrogen-like model; (−1/−2) shallow, under 0.01 eV from the valence-band top by a hydrogen-like model; (−2/−3) shallow, under 0.01 eV from the valence-band top by a hydrogen-like model.", "At a charge of −3, it has 6 Ge at 2.26 to 2.46 Å, where Te had 6 Ge at 2.81 to 3.24 Å, and 6 Ge atoms have moved 0.6 to 0.8 Å towards the defect's site.", "At a charge of −1 it can rearrange, but the best such structure that was found misses being stable by 0.29 eV where it comes nearest: it has 5 Ge at 2.15 to 3.41 Å, where Te had 6 Ge at 2.81 to 3.24 Å (of which 1 Ge is now 4.12 Å away), and lies 0.9 Å off the site, and 2 Ge atoms have moved 0.9 to 1.0 Å towards the defect's site.", "The defect's own relaxation in DD-RSH-CAM gained 0.03 eV at +1, 0.02 eV at 0, 0.02 eV at −1, 0.03 eV at −2 and 0.01 eV at −3.", "These further numbers aren't settled. Another state at a charge of −2 isn't counted, since some of the charge is in a band. If it is counted, then by DD-RSH-CAM's own states, at +1, 0, −1, −2 and −3, (−2/−3) lies 0.26 eV inside the valence band. The energy of so spread a hole depends on the cell. At its one k-point, the perfect crystal's highest filled level lies 0.41 eV below the valence-band top, and the hole gains up to 0.05 eV by exchange with itself.", "The functionals r²SCAN+rVV10, HSE06 and DD-RSH-CAM agree that this defect can turn negative (an acceptor level), and that it is stable at a charge of 0, −1, −2 and −3. A level counts here however deep it is, and needn't dope the crystal. Of the levels that can be compared, (−2/−3) differs most: r²SCAN+rVV10, HSE06 and DD-RSH-CAM make it shallow by the same hydrogen-like model, and differ by 1% of the gap. These results aren't independent: each hybrid starts from r²SCAN+rVV10's structures and spins and tries no other charge, and r²SCAN+rVV10 takes HSE06's band edges.", "The remaining notes are on the crystal's structure and ground state.", "The crystal lies 24 meV per atom above another structure of this formula, one from Alexandria in space group R-3m, whose strongest bonds, judged by their lengths, form layers."]}, "run_times": {"this_property": ["Our DFT code, r²SCAN DFPT permittivity and Born charges with their ground state (2 atoms, 9×9×9 k-mesh, 18×18×18 k-mesh for the density and further k-points of its own for the field's response): 2.1 min on 4 vCPUs (Intel Xeon 6975P-C).", "Our DFT code, RPA@r²SCAN dielectric matrix at one q-point with its ground state (2 atoms, 2×2×2 k-mesh, 488 empty bands, 150 eV screening cutoff): 3 s on 4 vCPUs (AMD EPYC).", "Our DFT code, DD-RSH-CAM single point (2 atoms, 7×7×7 k-mesh): 14 s on 16 vCPUs (AMD EPYC).", "Our DFT code, DD-RSH-CAM's screened stand-in single point with band energies (2 atoms, 7×7×7 k-mesh, bands at 8 k-points): 44 s on 16 vCPUs (AMD EPYC).", "Our DFT code, r²SCAN single point, 2 runs (2 atoms): 4 s (9×9×9 k-mesh) and 7 s (196 k-points) on 4 vCPUs (Intel Xeon).", "Our DFT code, r²SCAN single point with band energies, 4 runs (2 atoms): from 4 s (432 k-points, bands at 45 k-points) to 12 s (432 k-points, bands at 249 k-points) on 4 vCPUs, summing to 24 s.", "Our DFT code, HSE06 single point with band energies (2 atoms, 7×7×7 k-mesh, bands at 8 k-points): 24 s on 16 vCPUs (AMD EPYC).", "Our DFT code, r²SCAN DFPT Γ-point phonons, permittivity and Born charges with their ground state (2 atoms, 9×9×9 k-mesh, 18×18×18 k-mesh for the density and further k-points of its own for the field's response): 2.0 min on 4 vCPUs (AMD EPYC).", "pydefect, finite-size charge corrections, 37 runs: 2 to 3 s each on 4 vCPUs (AMD EPYC), summing to 98 s.", "Its runs, timed or not, include those on the perfect crystal, and the semilocal search for the defect's structures."]}}